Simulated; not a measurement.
{"formula": "Na2AgNpSe4", "space_group": "P2/m", "property": "Mössbauer parameters", "of": {"nucleus": "237Np"}, "method": {"name": "r²SCAN", "program": "dft", "known_error": "In our tests its isomer shifts missed 6 measured ones by 6 mm/s on average, of a range of 92."}, "notes": ["The parameters are for atoms at rest. They are calculated with harder PAW data than usual. Velocities are for the γ ray of 59.54 keV. The coupling is eQVzz, for the ground level's tabulated quadrupole moment Q of +3886 mb (Stone, IAEA, INDC(NDS)-0833, 2021).", "The isomer shift is against NpAl₂, from the density at the nucleus by a straight line that is fitted to the measured shifts of 6 sites. So few sites, of which only one is in a metal, make the known error itself unsure. The one of Np(VI) was missed by 16 mm/s when it was left out of the fit. We haven't compared this nucleus's calculated couplings with measured ones.", "Spin–orbit coupling is left out, which can move the gradients at and beside Np. In our tests it moved some heavy elements' by next to nothing, and Bi's in Bi₂Se₃ by over half.", "The gradients are those of the magnetic state, whose order, uneven filling of the orbitals or slight distortion can give a site a gradient or an asymmetry that the structure's symmetry forbids.", "The remaining notes are on the crystal's structure and ground state.", "A partly filled 5f shell has several states in r²SCAN, and a calculation can end in one that is up to 0.1 eV per atom above the lowest, with another gap and another ranking of the magnetic orders.", "The ground state's moments on neptunium are the spins alone, without the orbital moments that spin–orbit coupling brings. The real moments on neptunium, and their order, may be quite different, or they may vanish.", "r²SCAN puts the filled 5f levels of neptunium too high and the empty ones too low, which can close a gap, and then makes its magnetic order unreliable.", "r²SCAN can give a metal moments that are too large, or that the real one lacks, and can choose the wrong order."], "caution": "The crystal's structure or ground state is in some doubt; see the notes after the results.", "values": {"sites": {"Np": {"isomer_shift_mm_per_s": -1, "quadrupole_coupling_mm_per_s": null}}}, "structure": {"cell": {"a": 6.739, "b": 4.164, "c": 7.389, "beta": 108.09}, "sites": [["Na", "1a", 0, 0, 0], ["Na", "1e", 0.5, 0.5, 0], ["Ag", "1f", 0, 0.5, 0.5], ["Np", "1g", 0.5, 0, 0.5], ["Se", "2m", 0.2483, 0, 0.731], ["Se", "2n", 0.2528, 0.5, 0.2719]], "relaxed_in": "r²SCAN", "starting_structure": "a calculated one from the Alexandria database"}, "ground_state": {"method": "r²SCAN", "program": "dft", "energy_above_hull_meV_per_atom": 74, "magnetic_order": "ferromagnetic", "kind_of_order_is_decided_in_this_method": false}, "notes_on_the_results": {"notes": ["At Np the calculation gives a quadrupole coupling eQVzz of ±16.92 mm/s, from Vzz = ±8.65 and η = 0.99, with Vzz in 10²¹ V/m².", "No quadrupole coupling is given as a value, since the f shell may be partly filled, and this calculation can't be relied on for which of its orbitals are filled.", "No hyperfine field is given, since at Np it usually comes mostly from the 5f electrons' orbital moment, which needs spin–orbit coupling.", "The remaining notes are on the crystal's structure and ground state.", "The magnetic order is undecided, since the states that were compared may fill their orbitals differently."]}, "run_times": {"this_property": ["r²SCAN single point with electric field gradients, 2 runs (8 atoms, spin-polarised, 800 eV cutoff): 24 min (972 k-points) and 41 min (2,016 k-points) on 32 vCPUs (Intel Xeon)."]}}